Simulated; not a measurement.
{"series": "Responses to fields and strains: AlN with n Y on cation sites, in a cell of 48 formula units, with the dopants filling whole columns along c, stress-free", "what_changes": "the number n", "about": "These values are gathered from the members' own records, and the series may have further members that aren't given here. A pair of members is compared in the methods that have both. The methods disagree on it if two put it in opposite orders, each by more than any stated margin, and it's otherwise too close to tell if one is within that margin. Signs are counted likewise. A percentage is null where the mean size is within the margin. Agreement between methods doesn't show that they're right.", "quantities": [{"quantity": "the wurtzite phase's static permittivity along c", "methods_and_checks": ["DFT, for one domain at 0 K, from structures that the learned potential PET-MAD proposed. Each functional has its own relaxations. Against measurements, the static permittivity of stress-free cells in r²SCAN+rVV10 had errors of −35 to +15% (9 values) in AlN and its alloys."], "members": [{"member": "n = 0 (Al48N48)", "r²SCAN+rVV10": 9.15, "r²SCAN": 9.17, "PBEsol": 9.79, "LDA": 9.53, "HSE06": 9.15}, {"member": "n = 4 (Al44Y4N48)", "r²SCAN+rVV10": 9.88, "r²SCAN": 9.92, "PBEsol": 10.6, "LDA": 10.32, "HSE06": 9.89}, {"member": "n = 8 (Al40Y8N48)", "r²SCAN+rVV10": 11.01, "r²SCAN": 11.09, "PBEsol": 11.8, "LDA": 11.5, "HSE06": 11.06}, {"member": "n = 12 (Al36Y12N48)", "r²SCAN+rVV10": 11.88, "r²SCAN": 11.94, "PBEsol": 12.63, "LDA": 12.34, "HSE06": 11.89}], "agreement": {"margin": 0.05, "all methods": {"on_each_member's_sign": {"agree": 4, "disagree": 0}, "on_each_pair's_order": {"agree": 6, "disagree": 0}}, "r²SCAN against r²SCAN+rVV10": {"on_each_member's_sign": {"agree": 4, "disagree": 0}, "on_each_pair's_order": {"agree": 6, "disagree": 0}, "mean_difference": 0.05, "mean_absolute_difference_as_percent_of_the_mean_size": 0.5, "mean_absolute_difference_in_changes_between_members_as_percent_of_their_mean_size": 2.1}, "PBEsol against r²SCAN+rVV10": {"on_each_member's_sign": {"agree": 4, "disagree": 0}, "on_each_pair's_order": {"agree": 6, "disagree": 0}, "mean_difference": 0.725, "mean_absolute_difference_as_percent_of_the_mean_size": 6.9, "mean_absolute_difference_in_changes_between_members_as_percent_of_their_mean_size": 5.2}, "LDA against r²SCAN+rVV10": {"on_each_member's_sign": {"agree": 4, "disagree": 0}, "on_each_pair's_order": {"agree": 6, "disagree": 0}, "mean_difference": 0.442, "mean_absolute_difference_as_percent_of_the_mean_size": 4.2, "mean_absolute_difference_in_changes_between_members_as_percent_of_their_mean_size": 3.8}, "HSE06 against r²SCAN+rVV10": {"on_each_member's_sign": {"agree": 4, "disagree": 0}, "on_each_pair's_order": {"agree": 6, "disagree": 0}, "mean_difference": 0.0175, "mean_absolute_difference_as_percent_of_the_mean_size": 0.2, "mean_absolute_difference_in_changes_between_members_as_percent_of_their_mean_size": 1.6}}}, {"quantity": "the wurtzite phase's e33, in C/m²", "methods_and_checks": ["DFT, for one domain at 0 K, from structures that the learned potential PET-MAD proposed. Each functional has its own relaxations. Against measurements, the constants e of stress-free cells in r²SCAN+rVV10 had errors of −13 to +24% (14 values) in AlN and its alloys."], "members": [{"member": "n = 0 (Al48N48)", "r²SCAN+rVV10": 1.51, "r²SCAN": 1.46, "PBEsol": 1.59, "LDA": 1.64, "HSE06": 1.53}, {"member": "n = 4 (Al44Y4N48)", "r²SCAN+rVV10": 1.53, "r²SCAN": 1.48, "PBEsol": 1.64, "LDA": 1.69, "HSE06": 1.57}, {"member": "n = 8 (Al40Y8N48)", "r²SCAN+rVV10": 1.69, "r²SCAN": 1.65, "PBEsol": 1.82, "LDA": 1.88, "HSE06": 1.73}, {"member": "n = 12 (Al36Y12N48)", "r²SCAN+rVV10": 1.81, "r²SCAN": 1.76, "PBEsol": 1.93, "LDA": 1.99, "HSE06": 1.86}], "agreement": {"margin": 0.015, "all methods": {"on_each_member's_sign": {"agree": 4, "disagree": 0}, "on_each_pair's_order": {"agree": 6, "disagree": 0}}, "r²SCAN against r²SCAN+rVV10": {"on_each_member's_sign": {"agree": 4, "disagree": 0}, "on_each_pair's_order": {"agree": 6, "disagree": 0}, "mean_difference": -0.0475, "mean_absolute_difference_as_percent_of_the_mean_size": 2.9, "mean_absolute_difference_in_changes_between_members_as_percent_of_their_mean_size": 2.8}, "PBEsol against r²SCAN+rVV10": {"on_each_member's_sign": {"agree": 4, "disagree": 0}, "on_each_pair's_order": {"agree": 6, "disagree": 0}, "mean_difference": 0.11, "mean_absolute_difference_as_percent_of_the_mean_size": 6.7, "mean_absolute_difference_in_changes_between_members_as_percent_of_their_mean_size": 15.1}, "LDA against r²SCAN+rVV10": {"on_each_member's_sign": {"agree": 4, "disagree": 0}, "on_each_pair's_order": {"agree": 6, "disagree": 0}, "mean_difference": 0.165, "mean_absolute_difference_as_percent_of_the_mean_size": 10.1, "mean_absolute_difference_in_changes_between_members_as_percent_of_their_mean_size": 18.9}, "HSE06 against r²SCAN+rVV10": {"on_each_member's_sign": {"agree": 4, "disagree": 0}, "on_each_pair's_order": {"agree": 6, "disagree": 0}, "mean_difference": 0.0375, "mean_absolute_difference_as_percent_of_the_mean_size": 2.3, "mean_absolute_difference_in_changes_between_members_as_percent_of_their_mean_size": 8.5}}}, {"quantity": "the wurtzite phase's d33 with its plane clamped, in pm/V", "methods_and_checks": ["DFT, for one domain at 0 K, from structures that the learned potential PET-MAD proposed. Each functional has its own relaxations. Against measurements, the constants d of stress-free cells in r²SCAN+rVV10 had errors of −22 to +28% (9 values) in AlN and its alloys."], "members": [{"member": "n = 0 (Al48N48)", "r²SCAN+rVV10": 3.92, "r²SCAN": 3.81, "PBEsol": 4.48, "LDA": 4.43, "HSE06": 4.02}, {"member": "n = 4 (Al44Y4N48)", "r²SCAN+rVV10": 4.29, "r²SCAN": 4.18, "PBEsol": 5.03, "LDA": 4.96, "HSE06": 4.46}, {"member": "n = 8 (Al40Y8N48)", "r²SCAN+rVV10": 5.22, "r²SCAN": 5.11, "PBEsol": 6.2, "LDA": 6.07, "HSE06": 5.45}, {"member": "n = 12 (Al36Y12N48)", "r²SCAN+rVV10": 6.35, "r²SCAN": 6.21, "PBEsol": 7.47, "LDA": 7.33, "HSE06": 6.65}], "agreement": {"margin": 0.05, "all methods": {"on_each_member's_sign": {"agree": 4, "disagree": 0}, "on_each_pair's_order": {"agree": 6, "disagree": 0}}, "r²SCAN against r²SCAN+rVV10": {"on_each_member's_sign": {"agree": 4, "disagree": 0}, "on_each_pair's_order": {"agree": 6, "disagree": 0}, "mean_difference": -0.117, "mean_absolute_difference_as_percent_of_the_mean_size": 2.4, "mean_absolute_difference_in_changes_between_members_as_percent_of_their_mean_size": 1.1}, "PBEsol against r²SCAN+rVV10": {"on_each_member's_sign": {"agree": 4, "disagree": 0}, "on_each_pair's_order": {"agree": 6, "disagree": 0}, "mean_difference": 0.85, "mean_absolute_difference_as_percent_of_the_mean_size": 17.2, "mean_absolute_difference_in_changes_between_members_as_percent_of_their_mean_size": 23.4}, "LDA against r²SCAN+rVV10": {"on_each_member's_sign": {"agree": 4, "disagree": 0}, "on_each_pair's_order": {"agree": 6, "disagree": 0}, "mean_difference": 0.753, "mean_absolute_difference_as_percent_of_the_mean_size": 15.2, "mean_absolute_difference_in_changes_between_members_as_percent_of_their_mean_size": 19.3}, "HSE06 against r²SCAN+rVV10": {"on_each_member's_sign": {"agree": 4, "disagree": 0}, "on_each_pair's_order": {"agree": 6, "disagree": 0}, "mean_difference": 0.2, "mean_absolute_difference_as_percent_of_the_mean_size": 4.0, "mean_absolute_difference_in_changes_between_members_as_percent_of_their_mean_size": 8.0}}}, {"quantity": "the wurtzite phase's thickness coupling kt², in %", "methods_and_checks": ["DFT, for one domain at 0 K, from structures that the learned potential PET-MAD proposed. Each functional has its own relaxations. Against measurements, the coupling of stress-free cells in r²SCAN+rVV10 had errors of −4 to +94% (7 values) in AlN and its alloys."], "members": [{"member": "n = 0 (Al48N48)", "r²SCAN+rVV10": 6.8, "r²SCAN": 6.4, "PBEsol": 7.6, "LDA": 7.9, "HSE06": 7.1}, {"member": "n = 4 (Al44Y4N48)", "r²SCAN+rVV10": 7.0, "r²SCAN": 6.6, "PBEsol": 8.1, "LDA": 8.4, "HSE06": 7.4}, {"member": "n = 8 (Al40Y8N48)", "r²SCAN+rVV10": 8.3, "r²SCAN": 7.9, "PBEsol": 9.7, "LDA": 10.1, "HSE06": 8.8}, {"member": "n = 12 (Al36Y12N48)", "r²SCAN+rVV10": 9.8, "r²SCAN": 9.4, "PBEsol": 11.4, "LDA": 11.8, "HSE06": 10.5}], "agreement": {"margin": 0.15, "all methods": {"on_each_member's_sign": {"agree": 4, "disagree": 0}, "on_each_pair's_order": {"agree": 6, "disagree": 0}}, "r²SCAN against r²SCAN+rVV10": {"on_each_member's_sign": {"agree": 4, "disagree": 0}, "on_each_pair's_order": {"agree": 6, "disagree": 0}, "mean_difference": -0.4, "mean_absolute_difference_as_percent_of_the_mean_size": 5.0, "mean_absolute_difference_in_changes_between_members_as_percent_of_their_mean_size": 0.0}, "PBEsol against r²SCAN+rVV10": {"on_each_member's_sign": {"agree": 4, "disagree": 0}, "on_each_pair's_order": {"agree": 6, "disagree": 0}, "mean_difference": 1.22, "mean_absolute_difference_as_percent_of_the_mean_size": 15.4, "mean_absolute_difference_in_changes_between_members_as_percent_of_their_mean_size": 26.2}, "LDA against r²SCAN+rVV10": {"on_each_member's_sign": {"agree": 4, "disagree": 0}, "on_each_pair's_order": {"agree": 6, "disagree": 0}, "mean_difference": 1.57, "mean_absolute_difference_as_percent_of_the_mean_size": 19.7, "mean_absolute_difference_in_changes_between_members_as_percent_of_their_mean_size": 30.1}, "HSE06 against r²SCAN+rVV10": {"on_each_member's_sign": {"agree": 4, "disagree": 0}, "on_each_pair's_order": {"agree": 6, "disagree": 0}, "mean_difference": 0.475, "mean_absolute_difference_as_percent_of_the_mean_size": 6.0, "mean_absolute_difference_in_changes_between_members_as_percent_of_their_mean_size": 12.6}}}, {"quantity": "the wurtzite phase's C33, in GPa", "methods_and_checks": ["DFT, for one domain at 0 K, from structures that the learned potential PET-MAD proposed. Each functional has its own relaxations. Against measurements, the stiffness of stress-free cells in r²SCAN+rVV10 had errors of −16 to +14% (19 values) in AlN and its alloys."], "members": [{"member": "n = 0 (Al48N48)", "r²SCAN+rVV10": 384.0, "r²SCAN": 384.0, "PBEsol": 354.0, "LDA": 371.0, "HSE06": 381.0}, {"member": "n = 4 (Al44Y4N48)", "r²SCAN+rVV10": 356.0, "r²SCAN": 355.0, "PBEsol": 325.0, "LDA": 341.0, "HSE06": 351.0}, {"member": "n = 8 (Al40Y8N48)", "r²SCAN+rVV10": 324.0, "r²SCAN": 322.0, "PBEsol": 294.0, "LDA": 309.0, "HSE06": 318.0}, {"member": "n = 12 (Al36Y12N48)", "r²SCAN+rVV10": 285.0, "r²SCAN": 284.0, "PBEsol": 259.0, "LDA": 272.0, "HSE06": 280.0}], "agreement": {"margin": 1.5, "all methods": {"on_each_member's_sign": {"agree": 4, "disagree": 0}, "on_each_pair's_order": {"agree": 6, "disagree": 0}}, "r²SCAN against r²SCAN+rVV10": {"on_each_member's_sign": {"agree": 4, "disagree": 0}, "on_each_pair's_order": {"agree": 6, "disagree": 0}, "mean_difference": -1.0, "mean_absolute_difference_as_percent_of_the_mean_size": 0.3, "mean_absolute_difference_in_changes_between_members_as_percent_of_their_mean_size": 1.8}, "PBEsol against r²SCAN+rVV10": {"on_each_member's_sign": {"agree": 4, "disagree": 0}, "on_each_pair's_order": {"agree": 6, "disagree": 0}, "mean_difference": -29.2, "mean_absolute_difference_as_percent_of_the_mean_size": 8.7, "mean_absolute_difference_in_changes_between_members_as_percent_of_their_mean_size": 4.6}, "LDA against r²SCAN+rVV10": {"on_each_member's_sign": {"agree": 4, "disagree": 0}, "on_each_pair's_order": {"agree": 6, "disagree": 0}, "mean_difference": -14.0, "mean_absolute_difference_as_percent_of_the_mean_size": 4.2, "mean_absolute_difference_in_changes_between_members_as_percent_of_their_mean_size": 2.4}, "HSE06 against r²SCAN+rVV10": {"on_each_member's_sign": {"agree": 4, "disagree": 0}, "on_each_pair's_order": {"agree": 6, "disagree": 0}, "mean_difference": -4.75, "mean_absolute_difference_as_percent_of_the_mean_size": 1.4, "mean_absolute_difference_in_changes_between_members_as_percent_of_their_mean_size": 2.7}}}]}